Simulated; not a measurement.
{"formula": "Bi3GaS6", "space_group": "Cmc2_1", "property": "point defect", "of": {"defect": "Bi vacancy", "site": ["Bi", "8b", 0.1861, 0.3959, 0.0706]}, "method": {"name": "r²SCAN+rVV10 supercell at one k-point, searched from several starting structures in PBEsol, corrected for its size, and set against HSE06's band edges", "program": "VASP 6.6.1, with our DFT code for the band edges and the permittivity, and pydefect 0.10.1 for the correction"}, "notes": ["Charges from +3 to −3 were calculated, in a supercell of 60 atoms whose images lie 10.9 Å apart. There, at one mean-value k-point, away from Γ, VASP relaxed 61 defect structures with PBEsol, and then, with r²SCAN+rVV10, the best at each charge that the defect held. A relaxation stops, often at its first step in the second functional, once it is predicted to gain under 4 meV more in the first or 8 meV in the second, and that gain is counted. One that runs out of steps may have up to 50 meV left. The size correction (after Kumagai and Oba) uses a static permittivity of 40 to 90 by axis. Of two sites it is on the one that is lowest at a charge of −3, by 0.62 eV in PBEsol. Its other charges were started only there, and on another site its levels may differ.", "At a charge of −1 or above, the vacancy's holes can bond the anions around it in many ways. So further starting structures brought those anions together, or moved one towards the empty site. The most promising new structures, if any, were also relaxed in r²SCAN+rVV10, and count where it finds them clearly lower. A still lower one isn't ruled out.", "Only the nearest neighbours are listed, so longer bonds may be left out.", "The remaining notes are on the crystal's structure and ground state.", "Without spin–orbit coupling, the gap in r²SCAN+rVV10 of a compound of Pb, Bi or Po can be far wider than the real one, as it is in PbTe and Bi₂Te₃.", "With spin–orbit coupling a gap in r²SCAN+rVV10 is usually too narrow, so it needn't be nearer the real one than the gap without."], "caution": "Some of these results are doubtful; see the notes after them.", "values": {"host_band_gap_eV": 2.14, "stable_charges": [3, 1, -3], "further_charges_may_be_stable": true, "transition_levels": [{"charges": "+3/+1", "above_valence_band_eV": 0.71, "below_conduction_band_eV": 1.43}, {"charges": "+1/-3", "above_valence_band_eV": 1.15, "below_conduction_band_eV": 0.99}], "formation_energy_with_fermi_level_at_valence_band_top_eV": {"+3": -1.64, "+2": -0.78, "+1": -0.21, "0": 1.54, "-1": 2.21, "-2": 3.82, "-3": 4.39}, "formation_energy_with_fermi_level_in_mid_gap_eV": 0.86, "growth_for_these_energies": {"favours_the_defect": "most", "chemical_potentials_from_elements_at_0_K_eV": {"Bi": -1.13}, "in_equilibrium_with": ["the phases into which the crystal would decompose, in its place", "elemental S", "solid Bi₂S₃ from the Materials Project"]}, "opposite_growth": {"chemical_potentials_from_elements_at_0_K_eV": {"Bi": -0.56}, "in_equilibrium_with": ["the phases into which the crystal would decompose, in its place", "solid Bi₂S₃ from the Materials Project", "solid Ga₂S₃ from the Materials Project", "solid BiGa₂S₄ from the Materials Project"], "adds_to_formation_energy_eV": 0.57}}, "structure": {"cell": {"a": 10.984, "b": 13.597, "c": 6.538}, "sites": [["Bi", "4a", 0, 0.1019, 0], ["Bi", "8b", 0.1861, 0.3959, 0.0706], ["Ga", "4a", 0, 0.3022, 0.6146], ["S", "4a", 0, 0.2798, 0.2744], ["S", "4a", 0, 0.4553, 0.7572], ["S", "8b", 0.1608, 0.028, 0.2877], ["S", "8b", 0.1639, 0.2353, 0.7826]], "relaxed_in": "r²SCAN+rVV10", "starting_structure": "a calculated one from the Alexandria database"}, "ground_state": {"method": "r²SCAN+rVV10", "program": "our DFT code", "energy_above_hull_meV_per_atom": 34, "magnetic_order": "none"}, "notes_on_the_results": {"notes": ["Aligned by the mean electrostatic potential, HSE06's valence-band top lies 0.29 eV below r²SCAN+rVV10's, and its conduction-band bottom 0.14 eV above r²SCAN+rVV10's, whose gap is 1.71 eV with the supercell's settings. These values leave out spin–orbit coupling, which narrows the ground state's gap by 0.51 eV. Unless it is said below, a deep level stays put while those edges move, so its depth changes by that edge's shift.", "The level (+3/+1) takes more than one electron at once (negative U), and there the charge +2 lies 0.14 eV higher. The level (+1/−3) takes more than one electron at once (negative U), and there the charge 0 lies 0.60 eV higher, −1 lies 0.12 eV higher and −2 lies 0.58 eV higher.", "At a charge of −3, its 7 nearest S (at first 2.71 to 3.12 Å away) move by up to 0.1 Å outwards and 0.2 Å inwards. At a charge of +1, one S atom nearby moves 2.3 Å, into the empty site, and then has 2 S at 2.05 to 2.08 Å. At a charge of +3, one S atom nearby moves 1.8 Å towards the site, and then has 2 S at 2.02 to 2.09 Å, while one other S atom moves 1.1 Å towards the site, and 4 atoms have between them formed 3 S–S bonds of 2.02 to 2.12 Å.", "At a charge of −1 it or the atoms near it can rearrange, but the best such structure that was found misses being stable by 0.12 eV where it comes nearest: its 7 nearest S (at first 2.71 to 3.12 Å away) move by up to 0.1 Å outwards and 0.7 Å inwards, and two S have formed a bond of 2.08 Å.", "These energies put the crystal 34 meV per atom above its competing phases of other formulas, so it is taken as level with them, which narrows the chemical potentials' range or fixes them.", "At a charge of +3 the defect can capture an electron from the conduction-band bottom, which frees 1.28 eV. Its luminescence isn't settled, since with the atoms held the charge of +2 didn't stay on the defect, so these numbers are only for information. The atoms then rearrange, by 16.5 amu^½ Å in mass-weighted distance, and give 1.25 eV to phonons, so the emission peaks at 0.03 eV. Of that relaxation, 0.05 eV is the correction for the cell's size, mostly for the ions' polarisation beyond it. The motion and its forces are only those within the cell. An atom moves by 1.5 Å or more, so that distance is too long if a like site lies nearer. By the forces that set off that motion, the phonons' mean energy is 5 meV, and so the Huang–Rhys factor is 240. That makes the band 0.19 eV wide at half its height in the cold, and 0.60 eV at 300 K. The two states' parabolas cross 0.00 eV up, which is the classical barrier to capture without light. Any error in HSE06's gap passes into these energies. This capture is at the level (+3/+2), 0.86 eV above the valence-band top and 1.28 eV below the conduction-band bottom. That isn't among the levels above, since the state at a charge of +2 misses being stable by 0.14 eV where it comes nearest. In that state, with one unpaired electron and 60% of the atoms' spin on two S, one S atom nearby moves 2.6 Å, into the empty site, and then has 2 S at 1.97 to 2.05 Å.", "With the Fermi level at the valence-band top, Ga on Bi's site and a distant vacancy of Ga together cost 3.2 eV less, so there this vacancy may turn into such a pair.", "With the Fermi level less than 0.55 eV above the valence-band top, or less than 0.68 eV below the conduction-band bottom, its energy is below zero, so it would form until it had pushed the Fermi level back."], "on_the_method": {"known_error": "This sort of defect wasn't checked systematically, but donors' levels deeper than 0.1 eV were 0.4 eV from measured ones on average, and anion vacancies' 0.6 eV; formation energies were 0.5 eV off for Schottky and Frenkel pairs, nearly all in halides, and a like calculation of neutral oxygen vacancies was 0.8 eV off."}}, "run_times": {"this_property": ["Our DFT code, r²SCAN single point, 2 runs (20 atoms): 16 s (24 k-points) and 53 s (90 k-points) on 4 vCPUs (AMD EPYC).", "Our DFT code, r²SCAN single point with band energies, 2 runs (20 atoms, 24 k-points): 20 s (bands at 36 k-points) and 21 s (bands at 50 k-points) on 16 vCPUs (AMD EPYC).", "Our DFT code, r²SCAN single point with band energies (20 atoms, 24 k-points, bands at 7 k-points): 23 s on 4 vCPUs (AMD EPYC).", "Our DFT code, HSE06 single point with band energies (20 atoms, 36 k-points, bands at 6 k-points): 2.6 min on 32 vCPUs (Intel Xeon).", "Our DFT code, r²SCAN single point with band energies (20 atoms, 54 k-points, bands at 4 k-points): 37 s on 4 vCPUs (Intel Xeon).", "Our DFT code, r²SCAN DFPT Γ-point phonons, permittivity and Born charges with their ground state (20 atoms, 36 k-points, further k-points of its own for the field's response): 2.5 min on 16 vCPUs (Intel Xeon).", "Our DFT code, r²SCAN DFPT Γ-point phonons with their ground state (20 atoms, 120 k-points): 8.0 min on 16 vCPUs (Intel Xeon).", "pydefect, finite-size charge corrections, 66 runs: 2 to 5 s each on 4 vCPUs, summing to 2.5 min.", "Its runs, timed or not, include those on the perfect crystal, and any on an element, but not those behind its hull of competing phases."]}}